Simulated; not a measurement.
{"formula": "Al2SiSe", "space_group": "I-42d", "property": "elastic stiffness", "method": {"name": "r²SCAN, from the stresses under strains of about 1% with the atoms relaxed, at 0 K", "program": "dft", "known_error": "In our tests of r²SCAN on semiconductors and insulators without moments, the bulk modulus was typically 6% from the measured one (167 crystals), and the shear modulus 4%, mostly too high (57)."}, "notes": ["The constants are the independent ones, in Voigt's notation, with x along a and y in the plane of a and b.", "The first three moduli are a polycrystal's, as Hill's means of Reuss's and Voigt's bounds, and they give the sound speeds and the Debye temperature. The hydrostatic bulk modulus is a single crystal's, in the limit of zero pressure. The minimum conductivity is Cahill's estimate of what vibrations alone would carry in the same solid fully disordered, at high temperature, and isn't the crystal's.", "An elastically stable crystal can still have unstable vibrations.", "The remaining notes are on the crystal's structure and ground state.", "The gap in r²SCAN is typically 20 to 30% too narrow, by our tests."], "structure": {"cell": {"a": 5.702, "c": 11.528}, "sites": [["Al", "8d", 0.2298, 0.25, 0.125], ["Si", "4a", 0, 0, 0], ["Se", "4b", 0, 0, 0.5]], "relaxed_in": "r²SCAN", "starting_structure": "a calculated one from the Alexandria database"}, "values": {"bulk_modulus_GPa": 65.5, "shear_modulus_GPa": 35.9, "young_modulus_GPa": 91.0, "poisson_ratio": 0.27, "elastically_stable": true, "elastic_constants_GPa": {"C11": 96.3, "C12": 51.6, "C13": 47.8, "C33": 103, "C44": 45.2, "C66": 48.5}, "density_g_per_cm3": 2.85, "hydrostatic_bulk_modulus_GPa": 65.5, "bulk_modulus_bounds_GPa": [65.5, 65.5], "shear_modulus_bounds_GPa": [34.1, 37.6], "universal_anisotropy_index": 0.51, "bulk_over_shear_modulus": 1.82, "young_moduli_along_x_y_z_GPa": [62.4, 62.4, 71.6], "linear_compressibilities_along_x_y_z_per_TPa": [5.17, 5.17, 4.94], "longitudinal_sound_speed_km_per_s": 6.3, "transverse_sound_speed_km_per_s": 3.55, "mean_sound_speed_km_per_s": 3.95, "debye_temperature_K": 411, "minimum_lattice_thermal_conductivity_W_per_m_K": 0.91}, "ground_state": {"method": "r²SCAN", "program": "dft", "energy_above_hull_meV_per_atom": 71, "magnetic_order": "none"}, "run_times": {"this_property": ["r²SCAN relaxation in a fixed cell for the elastic constants, 2 runs (8 atoms, 5×5×5 k-mesh, 4 steps): 10 s each on 16 vCPUs (AMD EPYC).", "r²SCAN relaxation in a fixed cell for the elastic constants, 2 runs (8 atoms, 5×5×5 k-mesh, 4 steps): 28 to 29 s each on 4 vCPUs (AMD EPYC).", "Together these used 9.1 vCPU-minutes."]}}